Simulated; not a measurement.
{"reaction": "MoHBr4 → MoBr3 + HBr", "what": "Reductive elimination of H–Br from tetrabromohydridomolybdenum, in the gas", "about": "Each species is calculated as one uncharged molecule in vacuum, in its lowest form found, whatever its form in a real solid, liquid or vapour. Molecules are chosen to fill series, and some have never been made.", "series": ["Reductive elimination of H–Br from MHBr4, in the gas", "Reductive elimination of H–X from MoHX4, in the gas"], "method": {"program": "The DFT code, in Gaussian basis sets, with all electrons and scalar relativity (X2C).", "structures": "Shapes, conformers and spins were searched with the learned potential OrbMol-v2. The lowest few of each spin were then relaxed in PBE0-D3(BJ), which also gave the harmonic vibrations. That used x2c-TZVPPall on C and H, and the energies' basis on other atoms.", "energies": "Single points on those structures, each with a search for lower electronic states, in x2c-TZVPPall (quadruple zeta from K on) with added diffuse functions, and with no counterpoise correction. Open shells are unrestricted, and so is a singlet where that lowers it. Each species has the spin that is lowest in ωB97M-V, which is the main method. ωB97M(2) is a double hybrid. Its second-order term can fail badly for a partly filled d shell, above all in the first row.", "CCSD(T)": "On restricted Hartree–Fock orbitals, in x2c-TZVPPall, plus MP2's change on going to x2c-QZVPPall with added diffuse functions. Hf to Hg instead have cc-pwCVTZ-PP and cc-pwCVQZ-PP, with core potentials. The valence is correlated, with any shells just under it, and the rest is frozen. It isn't extrapolated to a complete basis.", "thermal_terms": "An ideal gas at 1 bar, of rigid rotors with PBE0-D3(BJ)'s unscaled harmonic vibrations. The entropy of modes under about 100 cm⁻¹ is damped by Grimme's formula. Only one conformer counts, so entropies and free energies of floppy molecules are rough. All the methods share these terms, and the spin–orbit shift.", "charges_and_bond_orders": "Intrinsic charges and spin populations come from the DFT code's own form of intrinsic atomic orbitals, and bond orders are Wiberg–Mayer indices in similar orbitals.", "spin_orbit_coupling": "Its shift is that of self-consistent two-component PBE0, in a triple-zeta basis with spin–orbit core potentials on heavy atoms. A light degenerate radical has its first-order lowering instead, and a free F, Cl or Br atom has its hydride's shift plus that lowering (an atom's from the DFT code's built-in PBE atom)."}, "check_against_measurements": "This reaction counts as unchecked, as the check had too few cases like it. On 16 measured enthalpies of reductive elimination (of H2, CH4, SiH4 or a halogen, mostly from groups 13 and 14), ωB97M-V is off by a mean of 11 kJ/mol (3.7%), and passes the marks that were set beforehand.", "check_of_the_search": "Of 139 random reactions that were searched again, with 2.5 times the effort and other random starts, 0 of 263 species and 2 of 32 saddles came out over 4 kJ/mol lower. The largest fall in a barrier was 41 kJ/mol (13%). The reaction enthalpies moved by a mean of 0.1 kJ/mol (0.04%). That leaves out 1 whose repeat hadn't ended.", "doubts": ["Some of these results are doubtful; see the notes after them."], "products_less_reactants": {"enthalpy_at_298_K_kJ_per_mol": {"ωB97M-V": 32.5, "PBE0-D3(BJ)": 57.6, "r²SCAN-D4": 84.5, "ωB97M(2)": 64.7, "CCSD(T)": 56.1}, "agreement": "The 5 values agree on its sign. They span 52 kJ/mol, or 160% of ωB97M-V's.", "its_parts_kJ_per_mol": {"ωB97M-V electronic energy": 36.9, "spin–orbit shift": 0.7, "PBE0-D3(BJ) zero-point energy": -7.9, "heating to 298 K": 2.8}, "PBE0-D3(BJ)_entropy_at_298_K_J_per_mol_K": 150, "ωB97M-V_Gibbs_energy_at_1_bar_kJ_per_mol": {"298 K": -12, "500 K": -44, "700 K": -75}, "D3(BJ)_dispersion's_part_of_PBE0's_value_kJ_per_mol": 14.5}, "barrier": {"path": "One step, in the reactant's spin, in which a hydrogen moves from the centre to the ligand, which leaves. No other mechanism was searched, and one may be faster. No saddle in the product's spin was searched, nor the crossing to it, so the real rate may be higher or lower by powers of ten.", "search": "It's the lowest found in 16 tries with the learned potential OrbMol-v2, refined in PBE0-D3(BJ). It was followed downhill to both sides in PBE0-D3(BJ) too.", "check_against_measurements": "This reaction counts as unchecked, as the check had too few cases like it. A check on 9 measured activation energies (of β-hydride elimination from alkyls of B, Al and Ga, and of the decay of SiH4, Si2H6 and GeH4) missed its marks, as only 5 gave a saddle in PBE0. With ωB97M-V added for such saddles, 9 of the same cases give one, and ωB97M-V is off by a mean of 10 kJ/mol (6.3%), and most on Si2H6, whose saddle lies under its products. Its changes between like molecules are 83% off, and too few are clear for a verdict.", "notes": ["The saddle is a doublet, and leads to products of that spin or to their complex. Reaching the quartet product needs a change of spin, and a saddle in that spin may lie lower."], "from_the_separate_reactants_to_the_saddle_without_tunnelling": {"enthalpy_at_298_K_kJ_per_mol": {"ωB97M-V": 84.1, "PBE0-D3(BJ)": 106.0, "r²SCAN-D4": 128.9, "ωB97M(2)": 109.4, "CCSD(T)": 115.9}, "agreement": "The 5 values agree on its sign. They span 45 kJ/mol, or 53% of ωB97M-V's.", "its_parts_kJ_per_mol": {"ωB97M-V electronic energy": 91.9, "spin–orbit shift": 0.1, "PBE0-D3(BJ) zero-point energy": -9.1, "heating to 298 K": 1.3}, "PBE0-D3(BJ)_entropy_at_298_K_J_per_mol_K": 19, "ωB97M-V_Gibbs_energy_at_1_bar_kJ_per_mol": {"298 K": 79, "500 K": 76, "700 K": 73}, "D3(BJ)_dispersion's_part_of_PBE0's_value_kJ_per_mol": 1.3}, "saddle_in_PBE0-D3(BJ)": {"imaginary_wavenumber_cm⁻¹": 549, "breaking": [{"bond": "Mo–H", "length_Å": 2.122, "order": 0.11}, {"bond": "Mo–Br", "length_Å": 2.7, "order": 0.44}], "forming": [{"bond": "Br–H", "length_Å": 1.507, "order": 0.74}], "moving_hydrogen's_intrinsic_charge_e": 0.16, "centre's_intrinsic_charge_e": 0.81, "atoms_Å": "Mo 0.000 0.000 0.000; H 0.212 -2.097 0.244; Br 0.221 -1.493 -1.920; Br 1.909 1.337 0.494; Br -2.174 0.906 0.359; Br 0.157 -2.051 1.749"}}, "rates": {"method": "Transition-state theory for this one path, with no tunnelling or recrossing. It's capped where the step or its reverse would outrun the collisions of hard spheres 5 Å across. No saddle in the product's spin was searched, nor the crossing to it, so the real rate may be higher or lower by powers of ten. It's the forward rate alone, in the high-pressure limit, so a small molecule at a reactor's pressure can be far slower, and a surface far faster. The rates aren't checked against measurements, and an error of 10 kJ/mol changes one 8-fold at 300 °C. The methods share their entropies, whose error can be tenfold too, and isn't in the spread.", "200 °C": {"log10_of_the_rate_per_s": {"ωB97M-V": 4.6, "PBE0-D3(BJ)": 2.2, "r²SCAN-D4": -0.3, "ωB97M(2)": 1.8, "CCSD(T)": 1.1}, "spread_across_methods_in_powers_of_ten": 4.9, "in_ωB97M-V": {"set_by": "the saddle", "ΔH_kJ_per_mol": 84, "log10_of_the_prefactor_of_exp(−ΔH/RT)_per_s": 13.9}}, "300 °C": {"log10_of_the_rate_per_s": {"ωB97M-V": 6.3, "PBE0-D3(BJ)": 4.3, "r²SCAN-D4": 2.2, "ωB97M(2)": 4.0, "CCSD(T)": 3.4}, "spread_across_methods_in_powers_of_ten": 4.1, "in_ωB97M-V": {"set_by": "the saddle", "ΔH_kJ_per_mol": 84, "log10_of_the_prefactor_of_exp(−ΔH/RT)_per_s": 13.9}}, "400 °C": {"log10_of_the_rate_per_s": {"ωB97M-V": 7.4, "PBE0-D3(BJ)": 5.7, "r²SCAN-D4": 4.0, "ωB97M(2)": 5.5, "CCSD(T)": 5.0}, "spread_across_methods_in_powers_of_ten": 3.5, "in_ωB97M-V": {"set_by": "the saddle", "ΔH_kJ_per_mol": 83, "log10_of_the_prefactor_of_exp(−ΔH/RT)_per_s": 13.9}}}, "species": [{"species": "MoHBr4", "name": "tetrabromohydridomolybdenum", "formula": "HBr4Mo", "spin": "doublet", "⟨S²⟩_in_ωB97M-V": 0.759, "starts_relaxed": {"by the learned potential": 16, "by DFT, until clearly higher": 5}, "in_PBE0-D3(BJ)": {"bonds_to_the_centre": [{"ligand": "H", "count": 1, "distances_Å": {"Mo–H": 1.645}, "bond_order": 0.79, "relaxed_force_constant_N_per_m": 244, "ligand's_intrinsic_charge_e": -0.04}, {"ligand": "Br", "count": 2, "distances_Å": {"Mo–Br": 2.413}, "bond_order": 0.97, "relaxed_force_constant_N_per_m": 189, "ligand's_intrinsic_charge_e": -0.24}, {"ligand": "Br", "count": 2, "distances_Å": {"Mo–Br": 2.362}, "bond_order": 1.06, "relaxed_force_constant_N_per_m": 206, "ligand's_intrinsic_charge_e": -0.2}], "angles_degrees": {"Br–Mo–Br": [100, 115, 143], "Br–Mo–H": [71, 122]}, "centre's_charge_e": {"intrinsic": 0.91, "Bader": 1.65}, "centre's_intrinsic_spin_population": 0.92, "dipole_moment_D": 0.28, "highest_filled_level_eV": -7.01, "orbital_gap_eV": 2.79, "zero_point_energy_kJ_per_mol": 30.2, "entropy_at_298_K_J_per_mol_K": 421, "strongest_harmonic_infrared_bands_[cm⁻¹,km/mol]": [[232, 2], [296, 204], [654, 1], [868, 3], [2066, 10]], "atoms_Å": "Mo 0.000 0.000 0.000; H -1.174 -0.339 -1.101; Br 0.977 -1.262 -1.809; Br 1.319 1.957 -0.115; Br -2.082 0.944 0.771; Br 0.490 -1.437 1.810"}}, {"species": "MoBr3", "name": "molybdenum tribromide", "formula": "Br3Mo", "spin": "quartet", "⟨S²⟩_in_ωB97M-V": 3.771, "spins_tried": ["doublet", "quartet"], "electronic_energies_of_other_low_spins_over_this_one_kJ_per_mol": {"broken-symmetry doublet (a mixture of spins, with ⟨S²⟩ = 1.72 in ωB97M-V)": {"ωB97M-V": 63.8, "PBE0-D3(BJ)": 64.5, "r²SCAN-D4": 52.8, "ωB97M(2)": 66.6}}, "starts_relaxed": {"by the learned potential": 22, "by DFT, until clearly higher": 10}, "in_PBE0-D3(BJ)": {"bonds_to_the_centre": [{"ligand": "Br", "count": 3, "distances_Å": {"Mo–Br": 2.381}, "bond_order": 1.0, "relaxed_force_constant_N_per_m": 226, "ligand's_intrinsic_charge_e": -0.3}], "angles_degrees": {"Br–Mo–Br": [120]}, "centre's_charge_e": {"intrinsic": 0.9, "Bader": 1.39}, "centre's_intrinsic_spin_population": 2.98, "dipole_moment_D": 0.0, "highest_filled_level_eV": -7.13, "orbital_gap_eV": 3.49, "zero_point_energy_kJ_per_mol": 6.4, "entropy_at_298_K_J_per_mol_K": 373, "strongest_harmonic_infrared_bands_[cm⁻¹,km/mol]": [[332, 117]], "atoms_Å": "Mo 0.000 0.000 0.000; Br 1.143 -1.395 -1.555; Br 0.035 2.365 -0.273; Br -1.179 -0.969 1.827"}}, {"species": "HBr", "name": "hydrogen bromide", "formula": "HBr", "smiles": "Br", "spin": "singlet"}], "notes_on_the_results": {"doubts": ["ωB97M-V's barrier is 32 kJ/mol below CCSD(T)'s 124 (both electronic), so the main value is unsure.", "In ωB97M-V, the saddle is a mixture of spins (⟨S²⟩ is 0.94, against 0.75 for a pure doublet), and its energy isn't corrected for that.", "The DFT code warned of the saddle in CCSD(T) (other roots), so that method's value is less sure."]}, "run_times": ["search over shapes, conformers and spins, with the learned potential OrbMol-v2, 3 runs (2 to 6 atoms): 10 to 24 s each on 4 vCPUs (AMD EPYC).", "PBE0-D3(BJ) relaxations and vibrations, in the DFT code (6 atoms): 2,000 s on 8 vCPUs (AMD EPYC).", "single points in four functionals, with PBE0's charges and bond orders, in the DFT code, 2 runs (6 atoms): 207 to 287 s each on 8 vCPUs (AMD EPYC, Intel Xeon).", "PBE0-D3(BJ) relaxations and vibrations, in the DFT code, 2 runs (2 to 4 atoms): 6 to 5,117 s each on 4 vCPUs (AMD EPYC).", "single points in four functionals, with PBE0's charges and bond orders, in the DFT code, 3 runs (2 to 4 atoms): 10 to 461 s each on 4 vCPUs (AMD EPYC).", "PBE0 single points without and with spin–orbit coupling, in the DFT code, 4 runs (2 to 6 atoms): 3 to 344 s each on 4 vCPUs (AMD EPYC).", "CCSD(T) in a triple-zeta basis, and MP2 in a quadruple-zeta one, in the DFT code, in which at least one calculation stopped for want of memory, 2 runs (6 atoms): 324 to 420 s each on 16 vCPUs (AMD EPYC).", "CCSD(T) in a triple-zeta basis, and MP2 in a quadruple-zeta one, in the DFT code, 2 runs (6 atoms): 694 to 798 s each on 32 vCPUs (AMD EPYC).", "CCSD(T) in a triple-zeta basis, and MP2 in a quadruple-zeta one, in the DFT code (4 atoms): 229 s on 16 vCPUs (AMD EPYC).", "CCSD(T) in a triple-zeta basis, and MP2 in a quadruple-zeta one, in the DFT code (2 atoms): 3 s on 4 vCPUs (AMD EPYC).", "search for the saddle point, with the learned potential OrbMol-v2 (6 atoms): 76 s on 4 vCPUs (AMD EPYC).", "PBE0-D3(BJ) saddle search and vibrations, in the DFT code (6 atoms): 1,809 s on 8 vCPUs (AMD EPYC)."]}